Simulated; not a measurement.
{"formula": "CaIr2Ge4", "space_group": "Pnma", "property": "plasma frequency and Fermi velocity", "method": {"name": "r²SCAN", "program": "The DFT code and BoltzTraP2 26.3.1", "known_error": "In our tests on 28 metals, its plasma frequencies missed the measured ones by 13% in the median and were mostly too high, most of all in the magnets Fe and FeSn, at 1.7 and 2.6 times the measured."}, "notes": ["BoltzTraP2 interpolated the bands from 3726 irreducible k-points. The sums over the Fermi surface are at 300 K, without spin–orbit coupling. The plasma frequency is Drude's, unscreened. All electrons are taken to have one mean free path λ, which isn't calculated. Correlations that make electrons heavier are left out."], "values": {"plasma_frequency_eV": 3.72, "rms_fermi_velocity_1e5_m_per_s": 5.72, "resistivity_times_mean_free_path_1e-16_ohm_m2": 21.9, "lowest_plasma_frequency_eV": 1.88, "highest_plasma_frequency_eV": 5.74, "resistivity_times_mean_free_path_along_best_axis_1e-16_ohm_m2": 9.97, "resistivity_times_mean_free_path_along_worst_axis_1e-16_ohm_m2": 67.4}, "structure": {"cell": {"a": 17.246, "b": 4.176, "c": 6.688}, "sites": [["Ca", "4c", 0.1427, 0.25, 0.003], ["Ir", "4c", 0.2118, 0.25, 0.5152], ["Ir", "4c", 0.4661, 0.25, 0.7552], ["Ge", "4c", 0.0667, 0.25, 0.4701], ["Ge", "4c", 0.308, 0.25, 0.2259], ["Ge", "4c", 0.3172, 0.25, 0.8021], ["Ge", "4c", 0.4652, 0.25, 0.3704]], "relaxed_in": "r²SCAN", "starting_structure": "a calculated one from the Alexandria database"}, "ground_state": {"method": "r²SCAN", "program": "dft", "energy_above_hull_meV_per_atom": 17, "magnetic_order": "none"}, "notes_on_the_results": {"notes": ["The plasma frequency is 5.74 eV along b, 2.25 along a and 1.88 along c, with a root mean square of 3.72. On their own k-mesh, these sums have 0.28 states per eV and atom at the Fermi level.", "The resistivity times λ is 9.97 × 10⁻¹⁶ Ω m² along b, 45.4 along a and 67.4 along c, with a harmonic mean of 21.9."]}, "run_times": {"this_property": ["r²SCAN single point with band energies, 17 runs (28 atoms, 100 k-points): from 32 s (bands at 42 k-points) to 3.3 min (bands at 320 k-points) on 16 vCPUs, summing to 41 min.", "BoltzTraP2, band interpolation and Boltzmann transport, 5 runs (28 atoms): from 3 s (11 bands, 42 irreducible k-points) to 12 s (12 bands, 1,388 irreducible k-points) on 4 vCPUs (Intel Xeon), summing to 28 s.", "BoltzTraP2, band interpolation and Boltzmann transport (28 atoms, 12 bands, 3,726 irreducible k-points): 64 s on 32 vCPUs (Intel Xeon).", "Together these used 11 vCPU-hours."]}}